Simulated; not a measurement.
{"material": "amorphous SiO₂/largely crystalline HfO₂ with an oxide layer of 50% V and 50% Y", "family": "dipole layers between amorphous silica and largely crystalline hafnia", "design": {"dopant": "V", "codopant": "Y", "share": 50}, "added_cations_1e14_per_cm2": {"V": 3.63, "Y": 3.63}, "method": "Learned potentials made this structure. NEP89 quenched the two films, and PET-MAD relaxed them, and then, with every mass set to 25 u, melted the middle of the stack at 5000 K, held it at 3200 K for 4.5 ps, cooled it to 1400 K in 9 ps and then to 100 K, and relaxed it. r²SCAN at 500 eV (PAW, Γ point, dipole correction) then relaxed it for up to 12 steps, towards 0.12 eV/Å. Atoms tagged 0 stayed where the potentials put them, and those tagged 2 moved as one body. The undoped stacks' and crystalline oxides' values were calculated beforehand in the DFT code, with the same PAW files. A threshold shift is the vacuum step of a blank, which is the same stack with a layer of HfO₂, less this stack's.", "check_against_measurements": "This method missed its check: for six elements, differences between mean shifts were 0.32 V off, where 0.25 was allowed and predicting no change gives 0.44. That supports a large change's direction, and not its size. The other quantities are unchecked. No measured shift was compared for V. Measured with Y alone, in other stacks: −0.14 V for 0.1 nm of its oxide, and −0.22 V for 0.7 nm (Zheng et al., IEEE Transactions on Electron Devices, 2022).", "limits": "There is no silicon channel, gate metal or fixed charge, and the layer was put at the interface by hand. The potentials have no explicit long-range electrostatics. PET-MAD's energies favour large dipoles more than r²SCAN's do, so it probably exaggerates differences between layers. The slab's free faces can set its gap. The melt's height is fixed by an assumed volume for each oxide, which the added thickness mostly repeats.", "note": "This is one small glass. Its step scatters from glass to glass by 0.6 to 1.2 V, depending on the layer, so only the mean of many is a prediction. A state's shares are as the DFT code divides it among the atoms, and another division would give other shares.", "zero_of_the_shifts": "The blank only adds HfO₂ to HfO₂, which should shift nothing, yet its vacuum step lies 0.26 ± 0.05 V from that of the stack with no layer, for an unknown cause. So the zero of these shifts is unsure by about that much, and those from the blank were mostly more negative than the measured ones. This layer's mean shift is negative from the blank and positive from the stack with no layer, so the calculation doesn't show which way it moves a threshold.", "threshold_shift_of_all_cells_V": {"mean": -0.261, "standard_error": 0.068, "cells": 127, "mean_from_the_stack_with_no_layer": 0.007}, "r2SCAN": {"vacuum_step_hafnia_less_silica_eV": -2.132, "slab_gap_eV": 2.116, "highest_filled_state_shares": {"Si": 0.04, "O": 0.95, "Hf": 0.0, "V": 0.0, "Y": 0.01}, "lowest_empty_state_shares": {"Si": 0.0, "O": 0.28, "Hf": 0.03, "V": 0.69, "Y": 0.0}, "threshold_shift_V": 0.728, "largest_force_left_eV_per_angstrom": 0.104, "dopants": {"V": {"effective_coordination_number": 3.87, "oxygen_bond_angstrom": 1.717, "share_of_its_oxygens_on_Si": 0.0, "share_of_its_oxygens_on_Hf": 0.73}, "Y": {"effective_coordination_number": 4.93, "oxygen_bond_angstrom": 2.225, "share_of_its_oxygens_on_Si": 0.45, "share_of_its_oxygens_on_Hf": 0.45}}, "Si_O_Si_bridges": 44, "oxygens_on_one_Si": 8, "O_O_bonds": 0}, "structure_from_the_learned_potentials": {"cell_angstrom": [10.5, 10.5, 30.0], "elements": "Si O Si O O Si Si O Si O O O O Si O Si O O O O Si O Si O O Si Si Si O O O O Si O O Si O O O Si O O O Si O Si O O O O O O O Si Si O O O O O O O Si Si Si O Si O O Si O O O Hf O O O Hf Hf O Hf O O O O O O O O O O Hf O O O Hf O O O Hf O O O O O Hf O O O Hf O Hf O Hf Hf O Hf O O O O O Hf Hf O Hf Hf O O O Hf O Hf Hf O O Hf O O O Hf O Hf Hf O O V O O O O Y O O Y V O Y O O Y O O V V O O O", "tags": "000011000110111111111010000111101010110101001101010011001110000000001100122111212212122122211111112122112221221221221211122211112212211221222111111111111111111111111111", "positions_angstrom": [[4.75, 7.036, 8.843], [2.42, 5.132, 6.097], [0.911, 1.338, 6.362], [9.968, 1.146, 5.593], [8.444, 0.568, 12.307], [7.417, 5.732, 9.508], [4.015, 5.354, 6.475], [6.361, 6.863, 9.053], [9.177, 10.267, 6.026], [10.466, 8.564, 10.074], [5.253, 0.948, 12.513], [8.077, 5.046, 8.196], [3.886, 2.7, 14.108], [4.15, 0.616, 11.334], [6.726, 4.736, 10.591], [0.35, 8.695, 11.651], [2.536, 4.406, 10.814], [9.52, 7.902, 12.252], [4.626, 0.814, 9.769], [2.331, 8.633, 9.434], [1.481, 4.609, 9.646], [4.184, 5.686, 8.084], [3.078, 8.308, 10.832], [8.884, 2.545, 8.308], [4.571, 6.675, 5.686], [6.017, 2.934, 6.45], [1.333, 4.062, 6.69], [8.187, 0.338, 10.722], [1.794, 7.939, 11.846], [7.894, 5.286, 13.02], [3.913, 9.487, 11.536], [9.097, 10.41, 7.666], [10.067, 3.49, 11.614], [2.568, 8.235, 5.706], [2.844, 1.461, 11.58], [8.727, 3.839, 7.334], [0.383, 10.069, 12.47], [7.089, 1.187, 9.922], [7.56, 3.459, 6.245], [8.102, 7.881, 11.249], [10.188, 4.301, 6.697], [8.493, 3.218, 11.634], [1.618, 2.688, 5.856], [0.97, 7.788, 9.058], [1.108, 6.202, 9.32], [9.936, 0.827, 12.935], [4.386, 8.223, 7.782], [0.226, 2.106, 12.237], [6.209, 0.022, 7.702], [9.635, 0.771, 10.089], [0.701, 8.116, 7.524], [10.209, 9.089, 5.505], [0.066, 3.884, 10.132], [5.351, 2.17, 13.638], [6.171, 10.5, 6.072], [0.667, 1.459, 7.962], [8.521, 6.621, 10.305], [6.076, 3.386, 12.807], [4.134, 7.173, 10.351], [5.818, 1.536, 5.61], [7.659, 10.104, 5.496], [1.819, 3.884, 8.212], [4.148, 8.184, 6.16], [5.887, 1.155, 8.811], [1.2, 8.951, 6.22], [4.926, 4.071, 6.057], [9.696, 1.158, 8.552], [5.078, 9.391, 5.57], [0.255, 4.529, 12.655], [7.246, 4.191, 12.051], [1.77, 10.483, 6.232], [5.759, 2.565, 8.02], [4.286, 4.204, 20.087], [4.334, 2.529, 24.08], [0.334, 9.533, 22.492], [1.268, 3.25, 15.965], [6.391, 9.621, 18.678], [6.087, 0.44, 16.47], [7.0, 7.779, 22.977], [1.255, 7.655, 20.755], [4.337, 6.028, 24.079], [3.191, 0.78, 24.502], [1.57, 4.302, 20.874], [5.633, 7.778, 24.449], [4.398, 1.081, 17.191], [0.336, 6.031, 22.491], [5.585, 9.532, 22.493], [6.792, 7.741, 12.108], [0.381, 4.279, 24.446], [8.11, 2.529, 22.688], [8.113, 6.03, 22.686], [0.38, 4.827, 16.73], [5.661, 6.627, 18.757], [9.486, 1.443, 19.518], [1.558, 0.723, 20.843], [5.214, 5.858, 20.51], [8.045, 7.536, 14.591], [8.822, 9.443, 19.524], [8.441, 4.28, 24.499], [5.43, 2.577, 20.344], [5.582, 2.53, 22.493], [3.192, 7.78, 24.501], [7.886, 7.734, 17.124], [3.866, 8.454, 20.363], [0.331, 2.528, 22.489], [9.586, 2.528, 24.076], [3.19, 4.28, 24.504], [1.758, 0.733, 16.226], [5.632, 4.278, 24.449], [9.589, 9.528, 24.08], [2.142, 9.327, 18.267], [9.585, 6.028, 24.077], [0.384, 0.78, 24.448], [8.115, 4.16, 18.886], [1.749, 4.28, 22.976], [2.862, 9.53, 22.689], [5.18, 5.55, 17.091], [5.585, 6.029, 22.492], [6.748, 4.514, 20.747], [6.83, 2.61, 18.938], [9.698, 3.983, 20.17], [8.443, 0.781, 24.504], [4.336, 9.53, 24.078], [6.999, 0.78, 22.978], [0.929, 5.688, 18.387], [7.625, 7.848, 19.104], [5.39, 9.725, 20.388], [9.473, 3.546, 17.47], [2.86, 2.53, 22.691], [2.863, 6.028, 22.689], [2.113, 9.344, 20.223], [5.632, 0.781, 24.451], [1.749, 0.779, 22.974], [0.266, 5.807, 20.253], [1.265, 5.948, 15.068], [8.111, 9.53, 22.696], [1.751, 7.779, 22.975], [6.599, 7.807, 20.859], [8.442, 7.777, 24.503], [0.383, 7.781, 24.448], [6.998, 4.279, 22.975], [4.1, 3.967, 17.114], [2.936, 2.397, 16.947], [0.718, 2.542, 20.242], [8.83, 6.278, 19.486], [10.325, 9.763, 16.976], [7.772, 6.573, 15.924], [9.267, 5.614, 15.752], [4.351, 0.905, 20.25], [7.954, 9.274, 10.447], [6.212, 1.69, 14.937], [9.716, 6.127, 13.622], [5.722, 9.395, 15.438], [8.008, 0.724, 17.448], [5.769, 7.94, 13.905], [2.616, 7.038, 15.208], [6.027, 6.287, 15.426], [10.068, 1.56, 16.509], [1.713, 2.414, 18.531], [7.164, 5.083, 17.341], [2.356, 3.204, 12.596], [1.847, 8.604, 15.374], [3.504, 6.694, 16.597], [8.131, 0.491, 19.22], [1.43, 9.657, 16.73], [6.979, 0.731, 20.764], [9.813, 1.086, 14.496], [3.653, 7.05, 13.919]]}, "structure_after_r2SCAN": {"cell_angstrom": [10.5, 10.5, 30.0], "elements": "Si O Si O O Si Si O Si O O O O Si O Si O O O O Si O Si O O Si Si Si O O O O Si O O Si O O O Si O O O Si O Si O O O O O O O Si Si O O O O O O O Si Si Si O Si O O Si O O O Hf O O O Hf Hf O Hf O O O O O O O O O O Hf O O O Hf O O O Hf O O O O O Hf O O O Hf O Hf O Hf Hf O Hf O O O O O Hf Hf O Hf Hf O O O Hf O Hf Hf O O Hf O O O Hf O Hf Hf O O V O O O O Y O O Y V O Y O O Y O O V V O O O", "tags": "000011000110111111111010000111101010110101001101010011001110000000001100122111212212122122211111112122112221221221221211122211112212211221222111111111111111111111111111", "positions_angstrom": [[4.75, 7.036, 8.843], [2.42, 5.132, 6.097], [0.911, 1.338, 6.362], [9.968, 1.146, 5.593], [8.446, 0.521, 12.28], [7.419, 5.731, 9.497], [4.015, 5.354, 6.475], [6.361, 6.863, 9.053], [9.177, 10.267, 6.026], [10.466, 8.606, 10.035], [5.274, 0.93, 12.513], [8.077, 5.046, 8.196], [3.925, 2.58, 14.257], [4.146, 0.634, 11.342], [6.727, 4.756, 10.598], [0.356, 8.727, 11.604], [2.455, 4.358, 10.845], [9.511, 7.955, 12.176], [4.619, 0.84, 9.784], [2.327, 8.647, 9.434], [1.446, 4.602, 9.638], [4.184, 5.686, 8.084], [3.071, 8.307, 10.826], [8.884, 2.545, 8.308], [4.571, 6.675, 5.686], [6.017, 2.934, 6.45], [1.333, 4.062, 6.69], [8.181, 0.337, 10.689], [1.774, 7.93, 11.826], [7.92, 5.267, 13.014], [3.891, 9.503, 11.528], [9.097, 10.41, 7.666], [10.024, 3.463, 11.54], [2.568, 8.235, 5.706], [2.879, 1.506, 11.696], [8.727, 3.839, 7.334], [0.418, 10.083, 12.438], [7.08, 1.205, 9.926], [7.56, 3.459, 6.245], [8.128, 7.896, 11.143], [10.188, 4.301, 6.697], [8.451, 3.184, 11.627], [1.618, 2.688, 5.856], [0.97, 7.788, 9.058], [1.115, 6.208, 9.34], [9.945, 0.829, 12.87], [4.386, 8.223, 7.782], [0.22, 2.09, 12.131], [6.209, 0.022, 7.702], [9.634, 0.778, 10.088], [0.701, 8.116, 7.524], [10.209, 9.089, 5.505], [-0.004, 3.91, 10.067], [5.415, 2.136, 13.636], [6.171, 10.5, 6.072], [0.667, 1.459, 7.962], [8.567, 6.613, 10.247], [6.014, 3.411, 12.796], [4.124, 7.174, 10.348], [5.818, 1.536, 5.61], [7.659, 10.104, 5.496], [1.819, 3.884, 8.212], [4.148, 8.184, 6.16], [5.887, 1.155, 8.811], [1.2, 8.951, 6.22], [4.926, 4.071, 6.057], [9.696, 1.158, 8.552], [5.078, 9.391, 5.57], [0.222, 4.486, 12.587], [7.228, 4.192, 12.052], [1.77, 10.483, 6.232], [5.759, 2.565, 8.02], [4.479, 4.365, 19.722], [4.476, 2.701, 23.791], [0.475, 9.704, 22.202], [1.398, 3.332, 15.476], [6.488, 9.77, 18.384], [6.189, 0.404, 16.387], [7.141, 7.951, 22.688], [1.408, 7.814, 20.473], [4.478, 6.199, 23.79], [3.332, 0.951, 24.212], [1.762, 4.47, 20.57], [5.774, 7.949, 24.16], [4.491, 1.156, 16.971], [0.477, 6.203, 22.202], [5.726, 9.703, 22.204], [6.803, 7.702, 11.959], [0.522, 4.45, 24.157], [8.251, 2.701, 22.399], [8.254, 6.201, 22.397], [0.562, 4.852, 16.467], [5.774, 6.822, 18.494], [9.69, 1.578, 19.224], [1.735, 0.92, 20.524], [5.356, 6.023, 20.228], [8.112, 7.603, 14.382], [8.926, 9.589, 19.282], [8.582, 4.451, 24.21], [5.595, 2.734, 20.055], [5.723, 2.702, 22.204], [3.334, 7.952, 24.212], [7.979, 7.897, 16.866], [3.997, 8.641, 20.079], [0.472, 2.7, 22.2], [9.727, 2.7, 23.787], [3.331, 4.452, 24.215], [1.882, 0.775, 15.968], [5.773, 4.45, 24.16], [9.73, 9.7, 23.79], [2.219, 9.403, 17.998], [9.726, 6.2, 23.787], [0.525, 0.952, 24.159], [8.289, 4.293, 18.633], [1.89, 4.451, 22.686], [3.004, 9.702, 22.4], [5.272, 5.67, 16.88], [5.726, 6.2, 22.203], [6.906, 4.672, 20.465], [7.057, 2.698, 18.705], [9.897, 4.134, 19.866], [8.584, 0.953, 24.215], [4.478, 9.701, 23.789], [7.14, 0.951, 22.689], [1.082, 5.812, 18.088], [7.768, 7.983, 18.838], [5.526, 9.886, 20.118], [9.6, 3.656, 17.191], [3.001, 2.702, 22.402], [3.004, 6.2, 22.4], [2.242, 9.51, 19.944], [5.774, 0.953, 24.162], [1.89, 0.95, 22.685], [0.442, 5.969, 19.95], [1.384, 5.984, 14.796], [8.252, 9.701, 22.406], [1.892, 7.951, 22.686], [6.728, 7.967, 20.582], [8.583, 7.948, 24.214], [0.524, 7.952, 24.158], [7.14, 4.451, 22.686], [4.248, 4.054, 16.8], [3.17, 2.485, 16.35], [0.953, 2.72, 19.848], [8.998, 6.447, 19.234], [10.434, 9.79, 16.678], [7.876, 6.665, 15.731], [9.424, 5.775, 15.626], [4.516, 1.077, 19.989], [7.952, 9.287, 10.354], [6.36, 1.688, 14.857], [9.782, 6.151, 13.471], [5.749, 9.408, 15.33], [8.18, 0.826, 17.229], [5.806, 8.029, 13.734], [2.719, 7.082, 14.937], [6.119, 6.368, 15.23], [10.252, 1.647, 16.385], [1.73, 2.646, 18.026], [7.272, 5.223, 17.15], [2.287, 3.242, 12.676], [1.958, 8.65, 15.073], [3.583, 6.78, 16.351], [8.298, 0.669, 18.974], [1.539, 9.697, 16.439], [7.134, 0.881, 20.501], [9.854, 1.13, 14.414], [3.768, 7.042, 13.657]]}, "run_times": ["melt and quench of 2 cells with the learned potential PET-MAD, 64 runs (168 atoms): 2,280 to 5,525 s each on 4 vCPUs (AMD EPYC, Intel Xeon).", "r²SCAN relaxation, 128 runs (168 atoms): 89 to 735 s each on 16 vCPUs (AMD EPYC, Intel Xeon).", "HSE06 single point, 4 runs (168 atoms): 454 to 712 s each on 16 vCPUs (AMD EPYC)."]}